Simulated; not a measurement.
{"formula": "Y2NiIr", "space_group": "Amm2", "property": "optical response and colour of a metal", "method": {"name": "r²SCAN", "program": "dft", "known_error": "In our tests on 21 metals, its reflectance near 633 nm missed the measured one by 4 percentage points in the median, but by 19 to 28 in copper, TiN and AuAl₂, and in an earlier test by 38 in VN."}, "notes": ["The spectrum is that of independent particles, without local fields or spin–orbit coupling. The free electrons' damping isn't calculated, but taken as 0.1 eV. The transitions between bands are smeared by 0.1 eV, and their lifetimes, which would smooth peaks and dips, are left out.", "A reflectance is a flat surface's at normal incidence, and the colour is that of its mirror reflection in daylight. They and ε are means over polarisations. The film is free-standing and has that mean ε, and the sunlight is AM1.5G. The sphere is far smaller than the wavelength, and a value for a range is a mean over photon energy.", "The lowest plasmon is taken as the first energy at which ε₁ rises through zero with an ε₂ under 2, or under 5 if that zero is sharp. The strongest peak of energy loss can lie far higher. Over 8 eV ε₁ often grazes zero, so the plasmon can be many eV wide, and another zero could have counted. Its energy hasn't been tested against measurement."], "caution": "The crystal's structure or ground state is in some doubt; see the notes after the results.", "structure": {"cell": {"a": 4.041, "b": 3.931, "c": 10.496}, "sites": [["Y", "2a", 0, 0, 0], ["Y", "2b", 0.5, 0, 0.2866], ["Ni", "2a", 0, 0, 0.7158], ["Ir", "2b", 0.5, 0, 0.5717]], "relaxed_in": "r²SCAN", "starting_structure": "a calculated one from the Alexandria database"}, "values": {"unscreened_plasma_energy_of_free_electrons_eV": 3.85, "least_unscreened_plasma_energy_over_polarisations_eV": 3.04, "polarisation_of_plasmon_and_onset": "along a", "lowest_plasmon_eV": 9.23, "interband_onset_eV": null, "reflectance_percent": {"450 nm": 57, "550 nm": 58, "633 nm": 59, "650 nm": 59}, "permittivity_at_633_nm": {"ε1": -1.6, "ε2": 26}, "interband_ε2": {"0.5 eV": 25, "0.75 eV": 21, "1 eV": 30, "1.25 eV": 33, "1.5 eV": 30, "2 eV": 25, "3 eV": 12, "5 eV": 6.5}, "plasmonic_quality_−ε1/ε2_at_633_nm": 0.06, "colour_CIELAB": {"L*": 81, "a*": 0, "b*": 2, "C*": 2}, "sunlight_absorbed_by_an_opaque_piece_percent": 42, "daylight_through_a_10_nm_film_percent": 20, "width_of_hyperbolic_range_eV": 0.0, "absorption_of_a_small_sphere_in_water_um2_per_um3": {"400 to 700 nm": 15, "700 to 1350 nm": 4.0}, "mean_interband_ε2_from_800_to_2500_nm": 28}, "ground_state": {"method": "r²SCAN", "program": "dft", "energy_above_hull_meV_per_atom": 22, "magnetic_order": "none"}, "notes_on_the_results": {"notes": ["The free electrons' plasma energy is 3.85 eV (4.4 along a, 4.0 along b and 3.0 along c). The plasmon is given for light polarised along a, where the crystal conducts best. That polarisation's ε₁ first rises through zero at 0.63 eV, but with an ε₂ of 30 that is too damped to count as a plasmon. The lowest zero that is sharp, or has little loss, is the plasmon at 9.23 eV.", "Up to 8 eV, the mean ε₂ of the transitions between bands has a local peak of 35 at 1.2 eV. For light polarised along a, the ε₂ of the transitions between bands is already over 1 at 0.3 eV, the lowest energy that is looked at, so no onset is given. A clear window, in which it stays under 1 just above the plasmon, is looked for only where the plasmon lies under 5 eV.", "At 633 nm, by axis, ε is −7.0 + 31i along a, −0.32 + 23i along b and 2.6 + 24i along c. Depending on the polarisation, it reflects 65% along a, 56% along b and 55% along c, a contrast of 10 points.", "The absorption of a small sphere of it in water has no strong, clear peak between 0.5 and 5 eV, but rises to 82 μm² per μm³ by 5 eV. The sphere's plasmon needs ε₁ near −3.5 and a small ε₂.", "From 1.56 eV to 2.41 eV, ε₁ is negative for one polarisation and positive for another, and that is the widest of several such stretches. But to count as hyperbolic it has to be larger in size than ε₂ in both, and no such range is 0.05 eV wide. Within that stretch it comes nearest at 1.83 eV, where ε is −6.6 + 32i along a, 1.9 + 25i along b and 5.5 + 27i along c.", "The remaining notes are on the crystal's structure and ground state.", "Another structure of this formula, one from OQMD in space group P2_1/m, lies 16 meV per atom below the crystal."]}, "run_times": {"this_property": ["r²SCAN single point with independent-particle optics (4 atoms, 756 k-points, 378-point k-mesh for the optics, 75 bands, k·p interpolation between the k-points): 75 s on 4 vCPUs (Intel Xeon)."]}}